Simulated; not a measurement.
{"series": "Ti(CH2)(CH3)Cp2* → Ti(CH3)Cp2* + CH2* (Cp is cyclopentadienyl, C5H5), on the clean faces of conductors", "what_changes": "the face", "about": "These values are gathered from the members' own records, and the series may have further members that aren't given here. A pair of members is compared in the methods that have both. The methods disagree on it if two put it in opposite orders, each by more than any stated margin, and it's otherwise too close to tell if one is within that margin. Signs are counted likewise. A percentage is null where the mean size is within the margin. Agreement between methods doesn't show that they're right.", "quantities": [{"quantity": "the reaction's energy, in eV", "methods_and_checks": ["Plane-wave PAW DFT. rev-vdW-DF2 made the structures and vibrations, from starts that learned potentials proposed, and r²SCAN+rVV10, optB88-vdW and RPBE are single points on those structures. optB88-vdW is close kin to rev-vdW-DF2, so their agreement shows little, and RPBE has no dispersion, so it binds large fragments too weakly. A star marks what is adsorbed. Each fragment is alone in its cell on a clean face, where a film that grows is crowded and rough. Energies are electronic, with no zero-point energy unless they say so. Against 9 binding energies of H, O and small molecules on Ru, Rh and Ir, derived from measurements, the mean absolute error was 0.33 eV (29% of the mean size) in rev-vdW-DF2, 0.49 (43%) in r²SCAN+rVV10, 0.33 (29%) in optB88-vdW and 0.29 (25%) in RPBE. In rev-vdW-DF2, all of them were too strong. RPBE's error is mostly that of NH₃ and two alkanes, which it binds too weakly or not at all. In rev-vdW-DF2, 7 differences between them of over 0.2 eV (0.61 on average) were 25% off, and 100% had the right sign. So rev-vdW-DF2 missed our pass mark (0.2 eV and 25%, with differences under 50% off and 85% right in sign). Trends between faces are barely tested. No measured case had a halogen, a precursor or a large ligand, or was on Mo or a compound. In all 26 whole reactions that were checked against tabulated enthalpies (of metal halides, carbonyls and RuO₄), all four methods put the way from the gaseous precursor to the film too far uphill, by a mean 1.6 to 1.9 eV a molecule (47% to 57% of the mean size). Their spread doesn't show this error, and how it's shared among the steps is unknown."], "members": [{"member": "Al₃Ti(110)", "rev-vdW-DF2": -0.02, "r²SCAN+rVV10": 0.1, "optB88-vdW": 0.01, "RPBE": 0.1}, {"member": "C49-TiSi₂(021)", "rev-vdW-DF2": 0.27, "r²SCAN+rVV10": 0.08, "optB88-vdW": 0.33, "RPBE": 0.05}, {"member": "C54-TiSi₂(111)", "rev-vdW-DF2": 0.03, "r²SCAN+rVV10": 0.11, "optB88-vdW": 0.06, "RPBE": 0.18}, {"member": "C54-TiSi₂(131)", "note": "Ti(CH2)(CH3)Cp2* has a ring that lies on the slab, and holds its Ti by only one carbon, so it's well on the way to splitting. Ti(CH3)Cp2* has a ring that lies on the slab, and holds its Ti by only one carbon, so it's well on the way to splitting.", "rev-vdW-DF2": -1.09, "r²SCAN+rVV10": -1.15, "optB88-vdW": -1.14, "RPBE": -1.41}, {"member": "TiN(100)", "r²SCAN+rVV10": 0.19, "optB88-vdW": 0.23}, {"member": "TiSi(210)", "rev-vdW-DF2": -0.1, "r²SCAN+rVV10": -0.09, "optB88-vdW": -0.09, "RPBE": -0.11}, {"member": "Ti₅Si₃(0001)", "note": "Ti(CH2)(CH3)Cp2* has no spin in r²SCAN+rVV10, which would make the slab a stronger magnet. Its energy includes rev-vdW-DF2's change with spin less the clean slab's, of -0.01 eV. Ti(CH2)(CH3)Cp2* had the program's warning on its electronic state: unconfirmed state. Ti(CH2)(CH3)Cp2* is 0.59 eV higher in rev-vdW-DF2 in the lowest pose found with no bond past the usual limit. Ti(CH2)(CH3)Cp2* has a ring that lies on the slab, and holds its Ti by only one carbon, so it's well on the way to splitting. Ti(CH3)Cp2* has no spin in r²SCAN+rVV10, which would make the slab a stronger magnet. Its energy includes rev-vdW-DF2's change with spin less the clean slab's, of -0.02 eV. Ti(CH3)Cp2* had the program's warning on its electronic state: unconfirmed state. Ti(CH3)Cp2* has a ring that lies on the slab, and holds its Ti by only one carbon, so it's well on the way to splitting. CH2* has no spin in r²SCAN+rVV10, which would make the slab a stronger magnet. Its energy includes rev-vdW-DF2's change with spin less the clean slab's, of -0.01 eV. CH2* had the program's warning on its electronic state: unconfirmed state.", "rev-vdW-DF2": -1.8, "r²SCAN+rVV10": -1.89, "optB88-vdW": -1.75, "RPBE": -1.6}]}, {"quantity": "the barrier, as the rise from the reactants to the highest of them, the top and the products, in eV"}]}